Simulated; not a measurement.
{"formula": "KAg2PS4", "space_group": "I-42m", "property": "band gap", "method": {"name": "HSE06, without phonons or spin–orbit coupling, but for the values that name the coupling", "program": "dft", "known_error": "In our tests on 80 compounds of Cu or Ag, HSE06 missed the measured gap by 0.35 eV on average, and was usually too narrow."}, "notes": ["Coordinates of k are in the reciprocal axes of the conventional cell."], "structure": {"cell": {"a": 6.632, "c": 8.247}, "sites": [["K", "2a", 0, 0, 0], ["Ag", "4d", 0, 0.5, 0.25], ["P", "2b", 0, 0, 0.5], ["S", "8i", 0.1813, 0.1813, 0.3601]], "relaxed_in": "r²SCAN", "starting_structure": "a measured one from the Crystallography Open Database"}, "values": {"band_gap_eV": 2.28, "gap_type": "indirect", "valence_top_at": "zone-boundary point k = (0, 0, 1)", "conduction_bottom_at": "Γ", "least_direct_gap_eV": 2.81, "least_direct_gap_at": "zone-boundary point k = (0, 0, 1)", "band_gap_with_spin_orbit_eV": 2.27}, "measured": ["The measured optical gap is 2.92 eV, at an unstated temperature, from a Tauc plot, taken here to be of the form with space group I-42m (Zhou et al., Inorganic Chemistry Frontiers, 2022).", "A measured optical gap includes the effect of vibrations, which usually narrow it, by as much as 1 eV in the widest gaps. The exciton's binding lowers it too, and only some calculations include that. It can lie above a calculated one where the gap is indirect or forbidden, or where it is read from a Tauc plot, which depends on the kind of transition that is assumed."], "ground_state": {"method": "r²SCAN", "program": "dft", "energy_above_hull_meV_per_atom": 0, "band_gap_eV": 1.61, "magnetic_order": "none"}, "notes_on_the_results": {"notes": ["The gap with spin–orbit coupling is HSE06's, less the 0.01 eV that the coupling takes from the gap in r²SCAN on this structure."]}, "run_times": {"this_property": ["HSE06 single point with band energies (8 atoms, 75 k-points, bands at 3 k-points): 35 s on 16 vCPUs (Intel Xeon).", "r²SCAN+SOC single point with band energies (8 atoms, 75 k-points, with a search for the band edges over many further k-points): 27 s on 16 vCPUs (AMD EPYC).", "Together these used 17 vCPU-minutes.", "Of these, the runs added for a study of the band edges with spin–orbit coupling (methods run: r²SCAN+SOC) used 7.2 vCPU-minutes.", "A calculation may also rest on runs that weren't added for it."]}}